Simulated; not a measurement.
{"formula": "Ra2GdNpO6", "space_group": "Fm-3m", "property": "relaxed structure and formation energy", "method": {"name": "r²SCAN", "program": "dft", "known_error": "On compounds of Pa to Cm in our tests, with or without rVV10, it missed over 50 measured formation enthalpies by 0.07 to 0.08 eV per atom and 147 volumes by 2.2% on average."}, "notes": ["DFT took every step of the relaxation. No distortion of lower symmetry was looked for, except any that an order of spins or orbitals brings, so the crystal may be unstable against one.", "The hull is built from a list of measured and predicted phases of these elements, in the same method. Most of those were relaxed by a learned potential and then loosely by DFT, which in a few left the potential's cell as it was.", "In our tests the cohesive energies of Th to Cm missed by up to 1 eV per atom.", "Our list of phases has no other structure of this formula, so none was compared.", "Nearly all the compounds of Ra from which the hull is built are copies of like elements' compounds, so a missing competing phase is likelier than usual.", "A partly filled 5f shell has several states in r²SCAN, and a calculation can end in one that is up to 0.1 eV per atom above the lowest, with another gap and another ranking of the magnetic orders.", "The moments on neptunium are the spins alone, without the orbital moment, which opposes the spin and is usually as large or larger. The real moments on neptunium, and their order, may be quite different, or they may vanish.", "Radium and neptunium have no stable isotopes, so this crystal is radioactive.", "Its gap is called direct or indirect in the zone of the magnetic cell, which is twice as large as the crystal's primitive cell and folds its bands. r²SCAN puts the filled 5f levels of neptunium too high and the empty ones too low, so the real gap may be much wider than r²SCAN's, as it was by 1.5 to 2 eV in our tests of three dioxides.", "r²SCAN can choose the wrong magnetic order, or give one to a crystal that really has none."], "caution": "Some of these results are doubtful; see the notes after them.", "values": {"formation_energy_eV_per_atom": -3.355, "energy_above_hull_meV_per_atom": 0, "cohesive_energy_eV_per_atom": 6.19, "band_gap_eV": 1.08, "gap_is_direct": true, "least_direct_gap_eV": 1.08, "density_g_per_cm3": 9.04, "volume_Å3_per_atom": 17.31, "magnetic_order": "antiferromagnetic", "kind_of_order_is_decided_in_this_method": true, "net_moment_μB_per_formula_unit": 0.0, "dimensions_of_bonding": 3, "is_polar": false, "nearest_neighbours_Å": {"Np–O": 2.14, "Gd–O": 2.28, "Ra–O": 3.13}, "neighbours": {"Ra": "12 O at 3.13 Å [RaO₁₂ cuboctahedron]", "Gd": "6 O at 2.28 Å [GdO₆ octahedron]", "Np": "6 O at 2.14 Å [NpO₆ octahedron]", "O": "1 Np at 2.14 Å, 1 Gd at 2.28 Å and 4 Ra at 3.13 Å"}, "shortest_distances_of_other_pairs_Å": {"Ra–Gd": 3.83, "Ra–Np": 3.83}, "lowest_mixture_of_other_formulas": [{"formula": "Ra3NpO6", "space_group": "C2/m", "share_of_atoms": 0.5, "formation_energy_eV_per_atom": -3.075, "structure_is_by_analogy": true}, {"formula": "Gd2O3", "space_group": "Ia-3", "share_of_atoms": 0.25, "formation_energy_eV_per_atom": -3.722, "structure_is_from": "the Materials Project"}, {"formula": "RaNpO3", "space_group": "Pnma", "share_of_atoms": 0.25, "formation_energy_eV_per_atom": -3.373, "structure_is_by_analogy": true}], "energy_above_that_mixture_meV_per_atom": -44}, "structure": {"cell": {"a": 8.847}, "sites": [["Ra", "8c", 0.25, 0.25, 0.25], ["Gd", "4a", 0, 0, 0], ["Np", "4b", 0.5, 0.5, 0.5], ["O", "24e", 0.2578, 0, 0]], "relaxed_in": "r²SCAN", "before_relaxation": {"source": "a guess, made by putting other elements into another crystal's structure, with its cell estimated from like compounds, by learned potentials and a fit to DFT's volumes", "space_group": "Fm-3m", "cell": {"a": 8.854}, "sites": [["Ra", "8c", 0.25, 0.25, 0.25], ["Gd", "4a", 0, 0, 0], ["Np", "4b", 0.5, 0.5, 0.5], ["O", "24e", 0.2578, 0, 0]]}}, "notes_on_the_results": {"notes": ["Through its 12 O, Ra shares faces with 6 Ra, 4 Gd and 4 Np, and corners with 12 Ra. Through its 6 O, Gd shares faces with 8 Ra, and corners with 6 Np. Through its 6 O, Np shares faces with 8 Ra, and corners with 6 Gd.", "The formation energy is relative to bcc Ra, ferromagnetic hcp Gd, α-Np and O₂ molecules.", "The relaxed crystal is itself among the listed phases, one built by analogy with a form of Ba₂GdUO₆.", "In its magnetic order, a distortion strains the crystal by up to 0.3% and shifts atoms by up to 0.01 Å, which is averaged out in the structure that is given.", "Its bands and formation energy have no values with spin–orbit coupling, since the further runs for that didn't find the crystal's gap again, even without the coupling. In r²SCAN their gaps are 0.90 eV with it and none without it, on their own k-mesh."]}, "run_times": {"relaxation_and_ground_state": ["r²SCAN single point, 16 runs (10 atoms, spin-polarised): from 15 s (5×5×5 k-mesh, light settings) to 67 s (6×6×6 k-mesh) on 4 vCPUs (Intel Xeon), summing to 8.8 min.", "r²SCAN single point, 20 runs (spin-polarised): from 7 s (10 atoms, 5×5×5 k-mesh, light settings) to 91 s (40 atoms, 54 k-points, light settings) on 16 vCPUs, summing to 11 min.", "r²SCAN relaxation, 6 runs (spin-polarised): from 13 s (10 atoms, 6×6×6 k-mesh, 4 steps) to 5.7 min (20 atoms, 108 k-points, 8 steps) on 16 vCPUs, summing to 13 min.", "r²SCAN single point with band energies, 4 runs (20 atoms, 32 k-points, spin-polarised): from 20 s (bands at 19 k-points) to 61 s (bands at 39 k-points) on 16 vCPUs, summing to 2.7 min.", "r²SCAN single point with band energies (20 atoms, 25 k-points, bands at 7 k-points, spin-polarised): 82 s on 4 vCPUs (Intel Xeon).", "r²SCAN+SOC single point with band energies, 2 runs (20 atoms, 25 k-points): 11 min (bands at 7 k-points) and 13 min (with a search for the band edges over many further k-points) on 16 vCPUs.", "Together these used 14 vCPU-hours."]}}